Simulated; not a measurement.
{"formula": "Al2BiSb", "space_group": "I-42d", "property": "point defect", "of": {"defect": "O on Sb's site"}, "method": {"name": "DD-RSH-CAM supercell at one k-point, with the atoms held where r²SCAN+rVV10 left them after a search in PBEsol, and corrected for its size", "program": "Our DFT code for the hybrid's energies, with VASP 6.6.1 for the search and the defect's orbitals, our DFT code for the band gap and the permittivities, and pydefect 0.10.1 for the correction", "known_error": "Seventeen donors' levels were 0.19 eV from measured ones on average, but the six deeper than 0.1 eV were 0.4 off and the worst 1.7. Those checks against measurement, and any on this hybrid's levels in the notes, took its energies from VASP, and weren't repeated with our DFT code's, which are used here."}, "notes": ["Charges from +1 to −3 were calculated, in a supercell of 48 atoms whose images lie 11.7 Å apart. There, at one mean-value k-point, away from Γ, VASP relaxed 17 defect structures with PBEsol, and then, with r²SCAN+rVV10, the best at each charge that the defect held. A relaxation stops, often at its first step in the second functional, once it is predicted to gain under 4 meV more in the first or 8 meV in the second, and that gain is counted. One that runs out of steps may have up to 50 meV left. The size correction (after Kumagai and Oba) uses a static permittivity of 13.4.", "Only the nearest neighbours are listed, so longer bonds may be left out.", "The remaining notes are on the crystal's structure and ground state.", "The ground state's two gaps alone don't show whether spin–orbit coupling has inverted the bands.", "Without spin–orbit coupling, the gap in r²SCAN+rVV10 of a compound of Pb, Bi or Po can be far wider than the real one, as it is in PbTe and Bi₂Te₃.", "With spin–orbit coupling a gap in r²SCAN+rVV10 is usually too narrow, unless the bands are inverted, so it needn't be nearer the real one than the gap without."], "values": {"host_band_gap_eV": 1.35, "stable_charges": [1, -1], "transition_levels": [{"charges": "+1/-1", "above_valence_band_eV": 0.48, "below_conduction_band_eV": 0.86}]}, "structure": {"cell": {"a": 6.247, "c": 12.489}, "sites": [["Al", "8d", 0.2591, 0.25, 0.125], ["Bi", "4a", 0, 0, 0], ["Sb", "4b", 0, 0, 0.5]], "relaxed_in": "r²SCAN+rVV10", "starting_structure": "a calculated one from the Alexandria database"}, "ground_state": {"method": "r²SCAN+rVV10", "program": "our DFT code", "energy_above_hull_meV_per_atom": 14, "magnetic_order": "none"}, "notes_on_the_results": {"notes": ["VASP then ran DD-RSH-CAM on five of the defect's structures and on the perfect cell, with the atoms held. Those are the states that were stable in r²SCAN or might become so, and the hybrid hasn't tested any other charge. The valence-band top is the perfect cell's highest level, moved by r²SCAN's step from its k-point to the true top, and the gap of 1.3 eV is DD-RSH-CAM's by our DFT code. These values leave out spin–orbit coupling, which narrows the ground state's gap by 0.39 eV. DD-RSH-CAM's share of exact exchange falls from 100% at short range to 8% at long range, which is the inverse of the crystal's electronic permittivity, and is half way between at 0.4 Å. Our DFT code then ran each of VASP's DD-RSH-CAM supercells again, with its own PAW files, starting from VASP's spins, and sought no other spin. The hybrid's energies and forces, the potentials for its size corrections and the perfect cell's levels are all our DFT code's. VASP's runs give only the shapes and heights of the defect's orbitals, which decide whether a state counts, and the atoms' shares of the spin.", "As the Fermi level rises through the gap, the defect's charge goes from +1 to −1. (+1/−1) lies 0.48 eV above the valence-band top and 0.86 eV below the conduction-band bottom. It takes more than one electron at once (negative U), and there the charge 0 lies 0.17 eV higher.", "Counting from the valence-band top, the study from r²SCAN+rVV10's energies, in HSE06's gap of 1.3 eV, has (+1/−1) at 0.42 eV. That puts (+1/−1) 0.85 eV below HSE06's conduction-band bottom.", "At a charge of +1, it has 3 Al at 1.92 Å, where Sb had 4 Al at 2.67 Å (of which 1 Al is now 4.08 Å away), and lies 0.7 Å off the site. At a charge of −1, it has 3 Al at 1.86 to 1.93 Å, where Sb had 4 Al at 2.67 Å (of which 1 Al is now 3.34 Å away), and lies 0.9 Å off the site, and one Al atom has moved 1.4 Å towards the defect's site."]}, "run_times": {"this_property": ["Our DFT code, r²SCAN DFPT permittivity and Born charges with their ground state (8 atoms, 5×5×5 k-mesh, 9×9×9 k-mesh for the density and further k-points of its own for the field's response): 66 s on 16 vCPUs (AMD EPYC).", "Our DFT code, RPA@r²SCAN dielectric matrix at one q-point with its ground state (8 atoms, 4 k-points, 1,017 empty bands, 150 eV screening cutoff): 17 s on 16 vCPUs (AMD EPYC).", "Our DFT code, DD-RSH-CAM single point (8 atoms, 75 k-points): 3.7 min on 16 vCPUs (Intel Xeon).", "Our DFT code, DD-RSH-CAM's screened stand-in single point with band energies (8 atoms, 75 k-points, bands at 3 k-points): 69 s on 16 vCPUs (AMD EPYC).", "Our DFT code, r²SCAN single point, 2 runs (8 atoms): 5 s (36 k-points) and 8 s (147 k-points) on 4 vCPUs (AMD EPYC).", "Our DFT code, r²SCAN single point with band energies, 2 runs (8 atoms, 36 k-points): 6 s (bands at 14 k-points) and 10 s (bands at 49 k-points) on 4 vCPUs (AMD EPYC).", "Our DFT code, HSE06 single point with band energies (8 atoms, 75 k-points, bands at 3 k-points): 60 s on 16 vCPUs (AMD EPYC).", "Our DFT code, r²SCAN single point with band energies (8 atoms, 75 k-points, bands at 4 k-points): 6 s on 4 vCPUs (AMD EPYC).", "Our DFT code, r²SCAN DFPT Γ-point phonons, permittivity and Born charges with their ground state (8 atoms, 5×5×5 k-mesh, 9×9×9 k-mesh for the density and further k-points of its own for the field's response): 75 s on 16 vCPUs (AMD EPYC).", "pydefect, finite-size charge corrections, 26 runs: 2 to 5 s each on 4 vCPUs, summing to 72 s.", "Our DFT code, DD-RSH-CAM single point of a supercell, 6 runs (48 atoms, 1 k-point): from 8.7 min to 16 min (spin-polarised) on 4 vCPUs (Intel Xeon), summing to 67 min.", "Its runs, timed or not, include those on the perfect crystal, and the semilocal search for the defect's structures."]}}